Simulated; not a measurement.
{"material": "amorphous Hf₇₃Al₁₉Ti₈ oxide", "family": "amorphous high-κ oxides", "design": {"base": "Hf", "second": "Ti", "second_percent": 8, "third": "Al", "third_percent": 19, "fourth": null, "fourth_percent": 0, "nitrogen": 0}, "nominal_atomic_percent": {"Al": 6.54, "Hf": 25.13, "O": 65.58, "Ti": 2.75}, "method": "One cell of this glass, which learned potentials quenched from the melt and DFT then relaxed. One cell's values scatter about the glass's. Springs kept the hot anions from pairing. So fast a quench leaves more disorder than a real glass has, and the composition may really crystallise or unmix. VASP then calculated the cells in r²SCAN+rVV10 at one k-point, without spin. A cell counts as relaxed if no force is over 0.15 eV/Å. A learned potential proposes how the ions follow a strain or a field, and directions in which it slides are pinned. That can leave one cell's modulus a fifth too high. The moduli are Voigt's averages, an upper bound. Neighbours are counted within 1.32 times the cation's usual distance to its three nearest anions, and their means are over the cations. The mean bond length averages each kind of bond's median. The formation energy is from the elements' crystals and molecules, whose runs had their own cutoff and k-meshes, with no correction. The electrons' responses are plain r²SCAN's. The spectrum is of independent electrons on a finer mesh, with the empty bands raised by HSE06's shift. Tauc's line is fitted where α is 30,000 to 200,000 per cm, and no gap is given where it ends well below the cells' lowest transitions. The index is at 633 nm, from ε∞ in a finite field, with that spectrum's dispersion.", "check_against_measurements": {"summary": "Against measurements on dense films and bulk glasses of oxides and oxynitrides, this method's mean error, and its root-mean-square error in a change, were: density 1% low and 5% (45 cases); Young's modulus 18% low and 21% (29 cases); index 1% high and 3% (34 cases); dielectric constant κ 3% low and 37% (76 cases); Tauc gap 13% low and 23% (31 cases, and 1 with no value). Over amorphous materials of all sorts, they were 1% high and 2% for 50 bond lengths, and 1% high and 13% for 53 coordination numbers. No formation energy or thermal conductivity was compared.", "properties": {"density": {"bar": "met", "least_change_taken_as_resolved": "12%"}, "Young's modulus": {"bar": "missed, with an error in a change of 21% (23% among films), against a bar of 11% and 64% for predicting no change", "least_change_taken_as_resolved": "26%"}, "refractive index": {"bar": "missed, with an error in a change of 4.1% among films, against a bar of 3.5% and 19% for predicting no change", "least_change_taken_as_resolved": "7%"}, "dielectric constant κ": {"bar": "missed, with an error in a change of 37% (45% among films), against a bar of 15% and 90% for predicting no change", "least_change_taken_as_resolved": "57%"}, "Tauc gap": {"bar": "missed, with an error in a change of 23%, against a bar of 9% and 39% for predicting no change", "least_change_taken_as_resolved": "26%"}, "mean bond length": {"bar": "missed, with an error in a change of 2.7% among films, against a bar of 2% and 22% for predicting no change", "least_change_taken_as_resolved": "4%"}, "mean coordination number": {"bar": "missed, with an error in a change of 13% (15% among films), against a bar of 10% and 69% for predicting no change", "least_change_taken_as_resolved": "17%"}}}, "atoms_in_the_cell": {"Al": 6, "Hf": 25, "O": 65, "Ti": 3}, "density_g_per_cm3": 8.365, "youngs_modulus_gpa": 160.878, "mean_coordination": 6.029, "mean_bond_length_angstrom": 2.049, "formation_energy_ev_per_atom": -3.616, "static_dielectric_constant": 18.082, "refractive_index": 2.083, "tauc_gap_ev": 4.555, "bulk_modulus_gpa": 140.623, "shear_modulus_gpa": 61.436, "electronic_dielectric_constant": 4.213, "hse06_gap_between_levels_at_gamma_ev": 4.514, "failures": [], "structure_from_the_learned_potential": {"cubic_cell_side_angstrom": 10.535, "positions_angstrom": {"Al": [[7.919, 4.048, 7.788], [4.359, 10.528, 1.16], [8.845, 8.848, 7.39], [1.434, 0.812, 1.129], [1.489, 7.273, 3.641], [2.428, 2.014, 5.717]], "Hf": [[9.033, 9.692, 0.439], [4.608, 8.321, 3.389], [5.571, 2.956, 5.696], [8.812, 9.299, 3.934], [6.001, 0.896, 3.429], [5.54, 8.633, 9.127], [4.967, 4.898, 3.017], [3.222, 5.625, 5.707], [8.985, 1.69, 5.311], [0.868, 0.451, 8.383], [10.451, 6.125, 0.773], [8.655, 4.375, 3.554], [10.504, 6.018, 6.409], [1.501, 10.223, 4.015], [9.732, 2.65, 0.587], [4.531, 1.218, 8.412], [0.712, 3.554, 8.379], [2.777, 9.187, 6.769], [5.505, 4.92, 8.949], [6.944, 6.335, 5.517], [2.023, 8.41, 0.424], [6.38, 9.519, 6.064], [1.391, 3.657, 3.382], [3.267, 3.31, 0.446], [6.62, 2.727, 0.503]], "O": [[5.157, 4.93, 5.245], [5.884, 1.068, 1.412], [1.817, 1.757, 3.924], [6.935, 5.414, 3.606], [10.466, 4.364, 10.202], [3.852, 8.721, 1.284], [5.39, 7.707, 5.369], [4.764, 9.474, 7.312], [8.031, 0.755, 3.732], [10.367, 4.83, 2.415], [0.816, 9.568, 7.058], [8.484, 2.363, 7.244], [9.642, 4.56, 7.513], [5.895, 0.922, 5.5], [9.827, 7.444, 7.439], [5.228, 2.847, 3.614], [2.669, 8.493, 4.382], [8.037, 1.329, 10.321], [7.11, 8.908, 10.492], [1.374, 10.243, 10.195], [1.084, 2.616, 1.436], [2.782, 0.218, 5.521], [8.036, 8.176, 5.458], [5.971, 6.716, 9.919], [9.303, 9.965, 8.831], [10.133, 1.94, 9.185], [2.813, 0.22, 8.138], [7.125, 5.633, 7.35], [1.002, 2.052, 6.906], [3.681, 6.345, 3.76], [4.305, 10.369, 3.032], [7.086, 8.524, 7.777], [10.307, 8.21, 0.368], [1.494, 6.997, 1.899], [3.918, 2.275, 6.735], [7.581, 3.158, 4.926], [6.127, 3.452, 7.526], [6.393, 9.396, 3.913], [3.186, 1.319, 0.995], [3.582, 5.064, 9.81], [1.257, 5.856, 4.684], [8.422, 6.198, 0.962], [1.392, 6.622, 9.866], [3.021, 4.222, 2.271], [4.31, 5.766, 7.542], [5.376, 4.203, 1.136], [5.689, 7.014, 2.204], [0.119, 8.387, 3.938], [10.217, 0.215, 4.595], [7.428, 3.953, 9.561], [4.768, 10.322, 9.938], [4.914, 2.728, 9.736], [2.212, 2.692, 9.375], [6.469, 0.685, 8.185], [10.104, 3.134, 4.392], [8.168, 3.2, 1.801], [3.396, 8.029, 9.165], [1.683, 5.023, 7.398], [8.315, 8.731, 2.106], [2.334, 7.209, 6.791], [8.976, 5.726, 5.085], [10.067, 0.707, 1.255], [1.638, 9.87, 2.085], [2.624, 3.768, 5.101], [8.394, 10.431, 6.513]], "Ti": [[8.198, 0.998, 8.435], [7.023, 7.29, 0.967], [2.753, 6.349, 8.643]]}}, "structure_relaxed_by_dft": {"cubic_cell_side_angstrom": 10.486, "positions_angstrom": {"Al": [[7.92, 4.023, 7.787], [4.35, 10.475, 1.164], [8.849, 8.758, 7.288], [1.44, 0.843, 1.068], [1.508, 7.218, 3.616], [2.387, 1.987, 5.668]], "Hf": [[9.0, 9.712, 0.417], [4.618, 8.277, 3.367], [5.54, 2.908, 5.715], [8.759, 9.287, 3.917], [6.011, 0.904, 3.402], [5.469, 8.618, 9.07], [4.98, 4.909, 3.032], [3.229, 5.569, 5.706], [9.013, 1.707, 5.373], [0.708, 0.363, 8.28], [10.401, 6.134, 0.752], [8.627, 4.329, 3.57], [0.024, 5.958, 6.401], [1.482, 10.182, 3.946], [9.721, 2.7, 0.612], [4.166, 1.333, 8.537], [0.777, 3.49, 8.371], [2.678, 9.103, 6.663], [5.515, 4.93, 8.919], [6.969, 6.293, 5.52], [2.019, 8.391, 0.406], [6.297, 9.471, 6.053], [1.397, 3.671, 3.367], [3.318, 3.368, 0.49], [6.625, 2.717, 0.503]], "O": [[5.146, 4.896, 5.249], [5.886, 1.037, 1.376], [1.795, 1.755, 3.854], [6.937, 5.39, 3.621], [0.02, 4.372, 10.129], [3.886, 8.66, 1.273], [5.422, 7.636, 5.292], [4.653, 9.199, 7.209], [8.023, 0.805, 3.769], [10.3, 4.764, 2.356], [0.654, 9.432, 6.914], [8.431, 2.286, 7.355], [9.659, 4.436, 7.436], [5.814, 0.893, 5.442], [9.731, 7.289, 7.49], [5.283, 2.851, 3.609], [2.647, 8.462, 4.384], [7.999, 1.328, 10.193], [7.055, 8.949, 10.433], [1.31, 10.206, 10.11], [1.161, 2.656, 1.362], [2.731, 0.22, 5.47], [8.056, 8.165, 5.496], [5.941, 6.731, 9.881], [9.224, 9.895, 8.772], [10.269, 1.933, 9.281], [2.662, 0.114, 8.046], [7.15, 5.633, 7.37], [0.914, 1.985, 6.838], [3.658, 6.343, 3.76], [4.303, 10.323, 3.024], [7.064, 8.568, 7.77], [10.268, 8.204, 0.392], [1.51, 6.948, 1.87], [3.869, 2.224, 6.72], [7.584, 3.154, 5.02], [6.127, 3.489, 7.499], [6.423, 9.35, 3.886], [3.208, 1.337, 0.926], [3.552, 5.07, 9.783], [1.261, 5.77, 4.62], [8.376, 6.201, 0.947], [1.347, 6.623, 9.785], [3.045, 4.239, 2.307], [4.308, 5.804, 7.523], [5.348, 4.185, 1.164], [5.698, 6.967, 2.212], [0.125, 8.347, 3.859], [10.17, 0.214, 4.595], [7.448, 3.979, 9.559], [4.655, 10.282, 9.87], [4.96, 2.82, 9.713], [2.451, 2.624, 9.187], [6.158, 0.711, 8.058], [10.099, 3.141, 4.408], [8.115, 3.168, 1.84], [3.344, 7.993, 9.157], [1.746, 4.933, 7.355], [8.274, 8.74, 2.069], [2.207, 7.127, 6.745], [8.976, 5.716, 5.07], [10.028, 0.758, 1.303], [1.694, 9.848, 2.016], [2.648, 3.717, 5.082], [8.305, 10.414, 6.498]], "Ti": [[7.889, 0.858, 8.33], [7.001, 7.317, 0.949], [2.722, 6.332, 8.606]]}}, "run_times": ["melt and quench on the learned potential PET-MAD-S 1.6 (with VASP's single points, to correct its pressure), 6 runs (99 to 101 atoms): 5,629 to 9,289 s each on 4 vCPUs (AMD EPYC).", "r²SCAN+rVV10 relaxation in VASP, 6 runs (99 to 101 atoms): 364 to 1,047 s each on 16 vCPUs (AMD EPYC, Intel Xeon).", "r²SCAN response to a field in VASP, 4 runs (99 to 101 atoms): 681 to 1,608 s each on 16 vCPUs (AMD EPYC, Intel Xeon).", "r²SCAN+rVV10 force constants in VASP, 4 runs (99 to 101 atoms): 651 to 1,127 s each on 16 vCPUs (AMD EPYC, Intel Xeon).", "r²SCAN+rVV10 elastic constants in VASP, 5 runs (99 atoms): 533 to 1,978 s each on 16 vCPUs (AMD EPYC, Intel Xeon).", "HSE06 levels in VASP, 4 runs (99 to 101 atoms): 143 to 334 s each on 16 vCPUs (AMD EPYC, Intel Xeon).", "r²SCAN optical spectrum in VASP, 4 runs (99 to 101 atoms): 470 to 665 s each on 16 vCPUs (AMD EPYC, Intel Xeon).", "r²SCAN+rVV10 elastic constants in VASP, with no result: 1,363 s on 16 vCPUs (Intel Xeon)."]}